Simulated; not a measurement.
{"formula": "Tl3HSe2O8", "space_group": "C2/m", "property": "refractive index and optical absorption", "method": {"name": "r²SCAN by independent particles, moved to HSE06's gap, without excitons, local fields, phonons or spin–orbit coupling", "program": "dft", "known_error": "In our tests on 54 crystals with direct gaps over 1.2 eV, it missed the refractive index measured below the gap by 3% on average, while Abbe numbers were about a quarter too high, and absorption near the edge was often only half the measured."}, "notes": ["If p, d or f levels of Tl form a band edge, spin–orbit coupling mixes them, which can brighten a weak or forbidden transition, though not one that parity forbids, and can shrink the spread between polarisations.", "The onsets share the error of HSE06's gap. In our tests on 56 compounds of Tl, Pb or Bi, HSE06 without spin–orbit coupling missed the measured gap by 0.5 eV on average, and was usually too wide.", "Coordinates of k are in the reciprocal axes of the conventional cell.", "The remaining notes are on the crystal's structure and ground state.", "The gap in r²SCAN is typically 20 to 30% too narrow, by our tests.", "With spin–orbit coupling a gap in r²SCAN is usually too narrow, so it needn't be nearer the real one than the gap without."], "caution": "Some of these results are doubtful; see the notes after them.", "structure": {"cell": {"a": 10.37, "b": 6.005, "c": 8.202, "beta": 112.78}, "sites": [["Tl", "2a", 0, 0, 0], ["Tl", "4i", 0.1947, 0, 0.6011], ["H", "2b", 0, 0.5, 0], ["Se", "4i", 0.4244, 0, 0.2357], ["O", "4i", 0.2768, 0, 0.2635], ["O", "4i", 0.3877, 0, 0.0144], ["O", "8j", 0.0164, 0.2733, 0.3136]], "relaxed_in": "r²SCAN", "starting_structure": "a calculated one, made by putting other elements into a structure from the Materials Project or the Crystallography Open Database and relaxing it with the learned potential PET-OMat"}, "values": {"refractive_index_at_long_wavelengths": 1.91, "electronic_permittivity": 3.66, "refractive_index_at_589_nm": 1.96, "refractive_index_at_589_nm_by_polarisation": {"nearly perpendicular to the ab plane": 1.92, "along b": 1.96, "at 6° from a": 1.99}, "birefringence_at_long_wavelengths": 0.063, "birefringence_at_589_nm": 0.067, "abbe_number": 29, "onset_of_direct_absorption_at_1_per_μm_eV": 5.0, "onset_above_band_gap_eV": 0.02, "onset_of_direct_absorption_at_10_per_μm_eV": 5.22, "direct_absorption_at_589_nm_per_μm": 0, "efficiency_of_an_ideal_solar_cell_0.5_μm_thick_by_direct_absorption_percent": 0.0}, "ground_state": {"method": "r²SCAN", "program": "dft", "energy_above_hull_meV_per_atom": 9, "magnetic_order": "none"}, "notes_on_the_results": {"notes": ["Every transition is moved up by 0.79 eV, which makes the least direct gap 4.98 eV, as in HSE06. That is also its band gap.", "The transition across r²SCAN's least direct gap, at a point near k = (1, 0.24, 0), is forbidden or nearly so: its Kane energy 2|p|²/m is under 0.01 eV. The first transition at that point whose mean Kane energy is 1 eV or more lies 0.30 eV higher.", "Some polarisation reaches 1 per μm at 4.98 eV, and at 5.13 eV all of them do, a spread of 0.15 eV. The first polarisation lies at 24° from a and the last along b, 90° apart.", "Up to 12 eV, the mean ε₂, smoothed by 0.1 eV, has peaks of 3.8 at 5.6 eV, 5.2 at 7.2 eV, 4.3 at 9.3 eV and 3.6 at 10.7 eV.", "Spin–orbit coupling, which is left out, narrows the least direct gap by 0.19 eV, and may move the onsets by as much."]}, "run_times": {"this_property": ["HSE06 single point with band energies (14 atoms, 30 k-points, bands at 9 k-points): 18 s on 16 vCPUs (Intel Xeon).", "r²SCAN single point with independent-particle optics (14 atoms, 75 k-points, 108 bands, k·p interpolation between the k-points): 56 s on 4 vCPUs (Intel Xeon).", "r²SCAN single point with independent-particle optics (14 atoms, 75 k-points, 1 k-point for the optics, 27 empty bands): 22 s on 4 vCPUs (Intel Xeon).", "Together these used 10 vCPU-minutes."]}}